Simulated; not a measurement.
{"formula": "Co2Rh9Ir", "space_group": "P4/mmm", "property": "magnetocrystalline anisotropy and orbital moments", "method": {"name": "r²SCAN with spin–orbit coupling, in the projected form, by second variation, summed by tetrahedra", "program": "dft", "known_error": "On 20 ferromagnetic metals in our tests, given their measured structures and orders, it had the measured easy direction for 16 and the anisotropy constant within a factor of two for 10, but another order can reverse its sign. r²SCAN has no unique form for spins that can tilt. On 60 random magnets with small cells, in the DFT code but with smearing, older PAW data and coarser k-meshes, the spin–orbit part in its multicollinear form, which we trust less, differed from the projected form's by a median of 21%, and had the other sign for 6. In the projected form, second variation came within 10% of self-consistent runs for 56 of the 58 of those that had both."}, "notes": ["The anisotropy is for 0 K, and includes the dipolar energy. We haven't tested the orbital moments against measurements.", "An element's sites are numbered as they come in the structure.", "The remaining notes are on the crystal's structure and ground state.", "r²SCAN puts the magnetic metals Cr, Fe and Co too low in energy beside many of their compounds, so one that has been made can seem unstable, most of all where that element is among its competing phases.", "r²SCAN can give a metal moments that are too large, or that the real one lacks, and can choose the wrong order."], "caution": "Some of these results are doubtful; see the notes after them.", "values": {"anisotropy_constant_MJ_per_m3": -0.17, "anisotropy_energy_meV_per_magnetic_atom": -0.084, "easy_plane_at_right_angles_to": "c", "direction_is_clear_of_the_k_point_error": true, "orbital_moments_μB": {"spins along c": {"Co": 0.072, "Rh2": 0.039, "Rh3": 0.015, "Rh4": 0.014}, "spins along a": {"Co": 0.082, "Rh2": 0.044, "Rh3": 0.019, "Rh4": 0.014}}}, "structure": {"cell": {"a": 3.79, "c": 11.238}, "sites": [["Co", "2g", 0, 0, 0.3379], ["Rh", "1c", 0.5, 0.5, 0], ["Rh", "2e", 0, 0.5, 0.5], ["Rh", "2h", 0.5, 0.5, 0.3339], ["Rh", "4i", 0, 0.5, 0.1697], ["Ir", "1a", 0, 0, 0]], "relaxed_in": "r²SCAN", "starting_structure": "a calculated one from the Alexandria database"}, "ground_state": {"method": "r²SCAN", "program": "dft", "energy_above_hull_meV_per_atom": 32, "magnetic_order": "antiferromagnetic"}, "notes_on_the_results": {"notes": ["In the calculated order, spins are parallel out to 6.48 Å, and opposed in 1/5 of the Co–Co pairs at 7.58 Å and in none at 8.41 Å. The real crystal's pattern can be another.", "Spin–orbit coupling is added to the collinear state by second variation. In r²SCAN the spin moments within atomic spheres are Co ±2.22, Rh2 ±0.59, Rh3 ±0.34, Rh4 ±0.24 μB. The magnetic atoms are taken to be those of Co.", "The spins lie in the plane at right angles to c. Along c they cost 0.084 meV per magnetic atom more, so K = −0.168 MJ/m³, to within about 0.076 from the k-points and how they are summed.", "In meV per magnetic atom, the energy along a less that along c is made of −0.094 from spin–orbit coupling in second variation with smearing, +0.077 from removing the smearing and −0.068 from the dipolar fields between the atoms (without a sample's shape). Half the change in each element's spin–orbit energy is Co −0.129, Rh +0.167, Ir −0.078. That splits what two elements cause together equally between them, and would add up to the first part if second order were exact. Here the shares add up to −0.040, which is far from it, so they are at best a rough guide to which element causes the anisotropy.", "Orbital moments are means over a site's atoms, projected on orthogonalised (Löwdin) atomic orbitals, in second variation, and positive where parallel to the atom's spin.", "The elements' parts nearly cancel, so second variation may be far off a self-consistent result.", "The dipolar part is summed over the spin density of the run without spin–orbit coupling. It leaves out each atom's field on itself, taking an atom to be all the points that lie nearest to it.", "In its projected form, r²SCAN sees the spin density only along the direction that is being tested, so a tilt of the spins away from that direction has no exchange field.", "By the DFT code's own check, second variation's spin–orbit part may be off even in sign, through terms of higher order in the coupling or too coarse a k-mesh.", "The finest k-mesh has 4,374 points. The directions' energies are summed on it by tetrahedra, which have no smearing but converge more slowly with the k-mesh. The density, the spin and orbital moments and the elements' shares have a Gaussian smearing of 0.1 eV. The PAW data and the cutoff, of 627 eV, are the defaults of the DFT code."]}, "run_times": {"this_property": ["r²SCAN single point (24 atoms, 162 k-points, spin-polarised): 91 s on 16 vCPUs (Intel Xeon).", "NumPy and SciPy, dipolar sum over the spin density: 15 s on 16 vCPUs (Intel Xeon).", "r²SCAN single point with force-theorem magnetic anisotropy, continued from the converged state, 3 runs (24 atoms, 162 k-points, spin-polarised): from 4.5 min to 29 min (4,374-point k-mesh for the non-self-consistent bands) on 16 vCPUs (Intel Xeon), summing to 47 min.", "Together these used 13 vCPU-hours."]}}